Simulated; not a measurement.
{"formula": "Cs2CrCl5·4H2O", "space_group": "C2/c", "property": "orbital make-up of the electronic states", "method": {"name": "r²SCAN+U (U = 1 eV on Cr), with Löwdin's projections of the states", "program": "our DFT code", "known_error": "In our tests on eleven compounds of Cr to Ni, VASP's U, which acts on other orbitals than our DFT code's, gave the d states 1 to 9 points more of the valence edge, in one made the lowest empty state another band's, and moved the d states' centre up by up to 0.4 eV and the anion's p down by up to 0.6 in the five where those were compared, while another choice of orbitals often changes a share by 10 to 60% of itself."}, "notes": ["Our DFT code projects the states on free atoms' orbitals, made orthogonal by Löwdin's method, and our own script averages over energy, so counts and shares are approximate.", "A shell's centre is the mean energy of the middle 80% of its filled states, over all its element's atoms, and its marks are the means around their 10% and 90% points. Its count includes its share of the bonds, so a formally empty shell has one too.", "What a shell has below the lowest energy that is counted, as in the 2s bands of N, O and F, is left out, so its count can be short.", "Energies are from the valence-band top, and states are counted down to −12 eV, or −17 for Cs 5p. A shell may have gaps between its marks, so its centre is a mean and needn't be a level. Weight in a distant band can pull a mark far out, and the centre too.", "The U lowers the filled states of the shell that it acts on and raises the empty ones, so these figures depend on its size.", "The shares of the highest filled and the lowest empty state are means over any states that are degenerate with them. Those within 0.3 eV can differ, since a flatter band nearby can outweigh that state.", "The rest of the states lies in shells that aren't named, such as most elements' outer s, or in no orbital, as between the atoms. Most metals' empty p shells aren't projected on, so their neighbours' counts and shares take in part of that weight.", "The empty d shell of Cs isn't projected on, so the other atoms' shares take in part of that weight.", "These states are calculated without spin–orbit coupling, which would split Cs 5p.", "The remaining notes are on the crystal's structure and ground state.", "In our tests on five chlorides and bromides, the gap in r²SCAN with a U was up to 1.5 eV too narrow.", "r²SCAN+U can choose the wrong magnetic order, or give one to a crystal that really has none."], "caution": "The crystal's structure or ground state is in some doubt; see the notes after the results.", "values": {"filled_shells": {"Cs 5p": {"electrons_per_atom": 6.0, "centre_eV": -5.97, "lower_mark_eV": -6.1, "upper_mark_eV": -5.8}, "Cr 3d": {"electrons_per_atom": 4.1, "centre_eV": -1.87, "lower_mark_eV": -5.1, "upper_mark_eV": -0.1}, "O 2p": {"electrons_per_atom": 5.0, "centre_eV": -4.81, "lower_mark_eV": -7.8, "upper_mark_eV": -1.7}, "H 1s": {"electrons_per_atom": 0.4, "centre_eV": -7.12, "lower_mark_eV": -7.9, "upper_mark_eV": -2.8}, "Cl 3p": {"electrons_per_atom": 5.7, "centre_eV": -0.9, "lower_mark_eV": -2.1, "upper_mark_eV": -0.4}}, "shares_within_0.3_eV_of_the_valence_band_top_percent": {"Cl 3p": 55, "Cr 3d": 35, "O 2p": 8, "the rest": 2}, "shares_within_0.3_eV_of_the_conduction_band_bottom_percent": {"Cr 3d": 62, "Cl 3p": 24, "O 2p": 6, "H 1s": 1, "the rest": 8}, "shares_of_the_highest_filled_state_percent": {"Cl 3p": 70, "Cr 3d": 28, "O 2p": 1, "the rest": 1}, "shares_of_the_lowest_empty_state_percent": {"Cr 3d": 62, "Cl 3p": 22, "O 2p": 5, "H 1s": 1, "the rest": 9}, "other_spins_edge_below_the_valence_band_top_eV": 0.3, "other_spins_edge_above_the_conduction_band_bottom_eV": 0.94, "top_and_bottom_have_opposite_spins": false}, "structure": {"cell": {"a": 19.387, "b": 6.084, "c": 14.067, "beta": 118.74}, "sites": [["Cs", "8f", 0.2019, 0.4889, 0.3276], ["Cr", "4a", 0, 0, 0], ["O", "8f", 0.0643, 0.1521, 0.9423], ["O", "8f", 0.0304, 0.2891, 0.4647], ["H", "8f", 0.0138, 0.3264, 0.389], ["H", "8f", 0.0349, 0.233, 0.874], ["H", "8f", 0.0853, 0.3417, 0.5073], ["H", "8f", 0.1055, 0.2553, 0.9919], ["Cl", "4e", 0, 0.5116, 0.25], ["Cl", "8f", 0.1084, 0.0094, 0.6712], ["Cl", "8f", 0.1909, 0.4909, 0.0697]], "relaxed_in": "r²SCAN+U (U = 1 eV on Cr)", "starting_structure": "a calculated one from the Materials Project"}, "ground_state": {"method": "r²SCAN+U", "program": "our DFT code", "energy_above_hull_meV_per_atom": 0, "magnetic_order": "ferromagnetic", "kind_of_order_is_decided_in_this_method": false}, "notes_on_the_results": {"notes": ["The highest energy at which Cs 5p holds most of the states is −5.81 eV, with no empty range between that and the next filled states.", "The remaining notes are on the crystal's structure and ground state.", "The crystal's relaxation moved far from the starting structure.", "The magnetic order is undecided, since the lowest states are too close to rank with confidence.", "The gap depends on the order: in r²SCAN+U and on the same k-points, another state, with opposed spins and no net moment, has a gap that is 0.08 eV wider."]}, "run_times": {"this_property": ["Our DFT code, r²SCAN+U single point with density of states (40 atoms, 5×5×5 k-mesh, 10×10×10 k-mesh for the density of states, spin-polarised): 14 min on 16 vCPUs (Intel Xeon)."]}}